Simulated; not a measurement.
{"formula": "ZnInGaTeSe3", "space_group": "P1", "property": "Raman spectrum", "method": {"name": "harmonic modes at Γ, from force constants by displacements in r²SCAN+rVV10, and Born charges and Raman tensors by perturbation theory in r²SCAN, with Placzek's formula for a powder's areas at 532 nm and 300 K, off resonance", "program": "The DFT code, with our own scripts for the modes, their symmetries and their areas", "known_error": "In our tests on 40 insulators, half of 110 measured Raman lines were met within 1.4%, and nine in ten within 7%; the line of largest area was the one that is measured strongest in 8 of 10 crystals (whose spectra we took from memory), and no efficiency was set against a measured one."}, "notes": ["Strongest means of largest area. Widths aren't calculated, and a narrow line may stand taller.", "Only a few kinds of bond are examined in naming a mode's motion, so it may also stretch others.", "Stability away from Γ wasn't calculated.", "The values leave out spin–orbit coupling.", "The remaining notes are on the crystal's structure and ground state.", "The gap in r²SCAN+rVV10 is typically 20 to 30% too narrow, by our tests.", "With spin–orbit coupling a gap in r²SCAN+rVV10 is usually too narrow, so it needn't be nearer the real one than the gap without."], "caution": "Some of these results are doubtful; see the notes after them.", "values": {"lines_allowed_by_symmetry": 18, "strongest_line_cm-1": 130, "strongest_line_percent_of_area": 35, "strongest_line_efficiency_1e-9_per_cm_per_sr": 3300, "total_efficiency_1e-9_per_cm_per_sr": 9500, "lines": [{"frequency_cm-1": 64, "symmetry": "A", "area_percent_of_strongest": 26, "kinetic_energy_and_motion": "Te 32%, Se 28%, In 23%"}, {"frequency_cm-1": 71, "symmetry": "A", "area_percent_of_strongest": 23, "kinetic_energy_and_motion": "Se 53%, In 23%"}, {"frequency_cm-1": 75, "symmetry": "A", "area_percent_of_strongest": 15, "kinetic_energy_and_motion": "In 33%, Zn 25%, Se 21%"}, {"frequency_cm-1": 85, "symmetry": "A", "area_percent_of_strongest": 3, "kinetic_energy_and_motion": "Te 29%, Zn 22%, Se 21%"}, {"frequency_cm-1": 90, "symmetry": "A", "area_percent_of_strongest": 8, "kinetic_energy_and_motion": "Se 41%, Zn 28%, In 18%"}, {"frequency_cm-1": 112, "symmetry": "A", "area_percent_of_strongest": 32, "kinetic_energy_and_motion": "Se 48%, Ga 29%, Te 21%"}, {"frequency_cm-1": 130, "symmetry": "A", "area_percent_of_strongest": 100, "kinetic_energy_and_motion": "Se 83%"}, {"frequency_cm-1": 163, "symmetry": "A", "area_percent_of_strongest": 39, "kinetic_energy_and_motion": "Te 47%, Se 37%"}, {"frequency_cm-1": 173, "symmetry": "A", "area_percent_of_strongest": 5, "kinetic_energy_and_motion": "Te 39%, Zn 28%, In 16%"}, {"frequency_cm-1": 184, "symmetry": "A", "area_percent_of_strongest": 8, "kinetic_energy_and_motion": "Se 55%, Zn 27%; stretches Zn–Se"}, {"frequency_cm-1": 190, "symmetry": "A", "area_percent_of_strongest": 6, "kinetic_energy_and_motion": "Se 45%, Zn 38%; stretches Zn–Se"}, {"frequency_cm-1": 195, "symmetry": "A", "area_percent_of_strongest": 7, "kinetic_energy_and_motion": "Se 60%, In 25%"}, {"frequency_cm-1": 203, "symmetry": "A", "area_percent_of_strongest": 2, "kinetic_energy_and_motion": "Se 39%, Zn 34%, In 25%"}, {"frequency_cm-1": 204, "symmetry": "A", "area_percent_of_strongest": 2, "kinetic_energy_and_motion": "Se 64%, In 27%"}, {"frequency_cm-1": 208, "symmetry": "A", "area_percent_of_strongest": 3, "kinetic_energy_and_motion": "Ga 50%, Se 31%"}, {"frequency_cm-1": 221, "symmetry": "A", "area_percent_of_strongest": 5, "kinetic_energy_and_motion": "Se 65%, Zn 16%; stretches Zn–Se"}, {"frequency_cm-1": 237, "symmetry": "A", "area_percent_of_strongest": "<1", "kinetic_energy_and_motion": "Ga 60%, Se 36%; stretches Ga–Se"}, {"frequency_cm-1": 241, "symmetry": "A", "area_percent_of_strongest": "<1", "kinetic_energy_and_motion": "Ga 59%, Se 41%; stretches Ga–Se"}], "optical_modes_by_where_symmetry_allows_them": {"Raman and infrared": "18A"}, "mean_electronic_permittivity": 7.26}, "structure": {"cell": {"a": 5.818, "b": 5.825, "c": 6.868, "alpha": 113.88, "beta": 113.8, "gamma": 91.31}, "sites": [["Zn", "1a", 0, 0, 0], ["In", "1a", 0.4862, 0.5177, 0.0031], ["Ga", "1a", 0.2585, 0.7765, 0.5142], ["Te", "1a", 0.8811, 0.3746, 0.2923], ["Se", "1a", 0.0983, 0.1192, 0.7326], ["Se", "1a", 0.3786, 0.9176, 0.2747], ["Se", "1a", 0.6223, 0.636, 0.7316]], "relaxed_in": "r²SCAN+rVV10", "starting_structure": "a calculated one from the Open Quantum Materials Database"}, "ground_state": {"method": "r²SCAN+rVV10", "program": "dft", "energy_above_hull_meV_per_atom": 19, "magnetic_order": "none"}, "notes_on_the_results": {"notes": ["In the vibration at 130 cm⁻¹, with the largest move of an atom taken as 0.1 Å, the first-order changes of length include +0.03 Å for Ga–Se (2.42 to 2.43 Å long), +0.03 to +0.04 Å for Zn–Se (2.46 to 2.47 Å long), +0.02 Å for In–Se (2.60 to 2.61 Å long), +0.04 Å for Ga–Te (2.61 Å long), +0.04 Å for Zn–Te (2.63 Å long) and +0.02 Å for In–Te (2.77 Å long).", "For the three strongest lines, the sites with at least 15% of the kinetic energy are: Se1 (36%) and Se3 (34%) in the A line at 130 cm⁻¹; Te (47%) in the A line at 163 cm⁻¹; Se2 (36%), Ga (29%) and Te (21%) in the A line at 112 cm⁻¹. An element's sites are numbered in the structure's order.", "With a least direct gap of only 1.55 eV in r²SCAN+rVV10, the Raman strengths are rough, and in our test a gap of 1.2 eV gave ZnO the wrong strongest line. They grow fast as a gap narrows, so any error in the gap shows in them, and a laser of 2.33 eV that is near the real gap, or above it, gives other strengths, by resonance.", "Polar modes are given at their transverse frequencies, with only the Raman area that is scattered within about 15 cm⁻¹ of those. Their longitudinal and oblique waves scatter at other frequencies, up to 256 cm⁻¹, and are left out of the lines, the total and the shares."]}, "run_times": {"this_property": ["r²SCAN+rVV10 finite-difference Γ-point phonons with their ground state (7 atoms, 96 k-points): 1.9 min on 16 vCPUs (AMD EPYC).", "r²SCAN DFPT permittivity and Born charges with their ground state (7 atoms, 96 k-points, 294-point k-mesh for the density and further k-points of its own for the field's response): 1.9 min on 16 vCPUs (AMD EPYC).", "r²SCAN DFPT Raman tensors and χ⁽²⁾ with their ground state (7 atoms, 4×4×4 k-mesh, 448-point k-mesh for the density and further k-points of its own for the field's response): 22 min on 16 vCPUs (Intel Xeon).", "Together these used 6.9 vCPU-hours."]}}